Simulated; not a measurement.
{"material": "Ag₃Sn on 3C-SiC(001)", "family": "contacts to silicon carbide", "design": {"semiconductor": "3C-SiC", "face": "(001)", "contact": "Ag3Sn"}, "name": "Ag₃Sn on 3C-SiC(001)", "semiconductor": "3C-SiC", "semiconductor_face": "(001)", "contact": "Ag3Sn", "contact_structure": "relaxed from COD 9011118", "contact_space_group": "Pmmn", "spin": "none, so any magnetic order is left out", "terminating_element": null, "segregated_element": null, "method": "Periodic cells of alternating semiconductor and contact, each with two interfaces and its own orientation of the contact, which takes the strain. The learned potential PET-MAD chose each cell's endings and arrangement. Our DFT code then relaxed all but the semiconductor's middle in r²SCAN (PAW, 480 eV). A barrier joins r²SCAN's Fermi level to the bulk's HSE06 band edges through the electrostatic potential in that middle, with spin–orbit coupling in the valence edge. It and the interface energy are means of the cell's two interfaces. The interface energy is against the bulk semiconductor and the strained contact, whose strain energy is the learned potential's, at the chemical potentials given, which are in the middle of any range that is left free, and against the pure element for any added atoms. That with no reservoir has each cell at the potentials that favour it least, of those that the two crystals allow. A relaxation has settled once its forces are under 0.12 eV/Å and the next step promises under 0.03 eV, or once they are under 0.35 eV/Å and two steps have gained under 0.03 eV.", "check_against_measurements": {"summary": "This method failed its comparison with measurements on such contacts. Against 8 published barriers of cleanly laid or reacted contacts on bare 6H-SiC, it was 0.39 eV off (root mean square), and 0.18 eV too high on average. Seven more, on oxygen-covered 3C-SiC, were 0.71 eV too low. Over all 15, the difference between two contacts was 0.51 eV off, which is worse than the 0.41 eV of predicting none, and had the right sign in only 12 of 23 pairs that differ by 0.2 eV or more. Most compounds, and interface energies, are unchecked. The calculated gaps are 0.11 to 0.14 eV under the measured ones in Hara's thesis (Kyoto University). So these values are this method's, and aren't known to be a real contact's.", "properties": {}}, "notes": ["every interface is clean and at 0 K; the search lets the outer 3 to 4 Å of each crystal mix, which for a reactive metal can take up most or all of the contact, as that may be only 11 Å thick", "the search is short and can miss the lowest arrangement, and the barriers have no image lowering or band bending", "the k-mesh is shifted to leave out the zone's centre, so states at a band's very edge aren't sampled; a negative barrier means that the Fermi level lies in the band, and its size is rough", "VASP supplied the band edges' small steps from the k-mesh to the true extrema, and the spin–orbit shift"], "electron_barrier_eV": 0.13, "hole_barrier_eV": 2.09, "hse06_band_gap_eV": 2.22, "interface_energy_J_per_m2": 1.85, "interface_energy_with_no_reservoir_J_per_m2": 2.15, "values_are": "means over the cells", "cells_without_a_result": 0, "barrier_standard_error_eV": 0.19, "barrier_standard_error_is": "from the 0.27 eV by which such a contact's cells usually scatter", "chemical_potentials_against_the_elements_eV": {"Si": -0.36, "C": -0.36, "Ag": -0.01, "Sn": -0.03}, "cells": [{"contact_face": "(001)", "contact_strains_percent": [2.2, -3.7], "area_angstrom2": 56.9, "formula": "C54Ag27Si60Sn9", "electron_barrier_eV": 0.13, "hole_barrier_eV": 2.09, "interface_energy_J_per_m2": 1.76, "k_mesh": [4, 4, 1], "largest_force_eV_per_angstrom": 0.093, "relaxation_settled": true, "thickest_mixed_layer_angstrom": 0.0, "contact_atoms": 36, "contact_atoms_over_3.6_angstrom_from_the_semiconductors": 24, "structure_from_the_learned_potential": {"lattice_angstrom": [[6.157, 0.0, 0.0], [0.0, 9.236, 0.0], [-1.744, 2.137, 33.901]], "species": ["Ag", "Sn", "Sn", "Ag", "Ag", "Ag", "Sn", "Sn", "Ag", "Ag", "Si", "Si", "Si", "Si", "Si", "Si", "C", "C", "C", "C", "C", "C", "Si", "Si", "Si", "Si", "Si", "Si", "C", "C", "C", "C", "C", "C", "Si", "Si", "Si", "Si", "Si", "Si", "C", "C", "C", "C", "C", "C", "Si", "Si", "Si", "Si", "Si", "Si", "C", "C", "C", "C", "C", "C", "Si", "Si", "Si", "Si", "Si", "Si", "C", "C", "C", "C", "C", "C", "Si", "Si", "Si", "Si", "Si", "Si", "C", "C", "C", "C", "C", "C", "Si", "Si", "Si", "Si", "Si", "Si", "C", "C", "C", "C", "C", "C", "Si", "Si", "Si", "Si", "Si", "Si", "C", "C", "C", "C", "C", "C", "Si", "Si", "Si", "Si", "Si", "Si", "C", "C", "C", "C", "C", "C", "Si", "Si", "Si", "Si", "Si", "Si", "Ag", "Sn", "Ag", "Ag", "Ag", "Ag", "Ag", "Ag", "Ag", "Ag", "Ag", "Ag", "Sn", "Sn", "Sn", "Sn", "Ag", "Ag", "Ag", "Ag", "Ag", "Ag", "Ag", "Ag", "Ag", "Ag"], "cartesian_positions_angstrom": [[4.769, 1.671, -14.657], [1.73, 1.674, -14.664], [1.791, 6.251, -14.633], [4.865, 6.238, -14.377], [3.106, 4.658, -12.591], [3.112, 7.719, -12.56], [6.11, 4.389, -12.392], [6.121, 7.947, -12.364], [3.14, 1.542, -12.326], [0.03, 1.541, -12.248], [1.792, 4.616, -10.334], [1.79, 7.709, -10.324], [1.614, 1.544, -10.338], [4.572, 1.543, -10.333], [4.356, 4.613, -10.322], [4.36, 7.71, -10.31], [1.546, 6.16, -9.283], [4.598, 6.159, -9.275], [1.551, 3.082, -9.264], [1.551, 0.008, -9.259], [4.607, 3.08, -9.257], [4.608, 0.01, -9.252], [6.154, 6.16, -8.206], [0.001, 3.09, -8.188], [0.002, 9.233, -8.184], [3.074, 6.16, -8.148], [3.078, 3.076, -8.148], [3.079, 0.011, -8.144], [0.0, 7.693, -7.102], [-0.0, 4.626, -7.103], [0.0, 1.543, -7.1], [3.077, 4.619, -7.076], [3.077, 7.701, -7.075], [3.076, 1.544, -7.067], [4.622, 4.622, -5.99], [4.622, 7.696, -5.989], [1.534, 7.696, -5.988], [1.534, 4.622, -5.989], [4.623, 1.542, -5.987], [1.533, 1.542, -5.986], [1.535, 3.082, -4.904], [1.537, 6.159, -4.903], [1.535, 0.0, -4.904], [4.621, 3.082, -4.905], [4.62, 6.158, -4.904], [4.621, 0.0, -4.905], [3.079, 0.0, -3.81], [3.079, 3.079, -3.81], [3.079, 6.157, -3.81], [6.157, 0.0, -3.81], [6.157, 3.079, -3.81], [6.157, 6.157, -3.81], [3.079, 1.539, -2.721], [3.079, 4.618, -2.721], [3.079, 7.696, -2.721], [6.157, 1.539, -2.721], [6.157, 4.618, -2.721], [6.157, 7.696, -2.721], [4.618, 7.696, -1.633], [4.618, 1.539, -1.633], [4.618, 4.618, -1.633], [1.539, 7.696, -1.633], [1.539, 1.539, -1.633], [1.539, 4.618, -1.633], [4.618, 0.0, -0.544], [4.618, 3.079, -0.544], [4.618, 6.157, -0.544], [1.539, 0.0, -0.544], [1.539, 3.079, -0.544], [1.539, 6.157, -0.544], [0.0, 6.157, 0.544], [0.0, 0.0, 0.544], [0.0, 3.079, 0.544], [3.079, 6.157, 0.544], [3.079, 0.0, 0.544], [3.079, 3.079, 0.544], [0.0, 7.696, 1.633], [0.0, 1.539, 1.633], [0.0, 4.618, 1.633], [3.079, 7.696, 1.633], [3.079, 1.539, 1.633], [3.079, 4.618, 1.633], [1.539, 4.618, 2.721], [1.539, 7.696, 2.721], [1.539, 1.539, 2.721], [4.618, 4.618, 2.721], [4.618, 7.696, 2.721], [4.618, 1.539, 2.721], [1.539, 6.157, 3.81], [1.539, 0.0, 3.81], [1.539, 3.079, 3.81], [4.618, 6.157, 3.81], [4.618, 0.0, 3.81], [4.618, 3.079, 3.81], [3.079, 3.074, 4.899], [3.079, 6.155, 4.893], [3.079, -0.0, 4.898], [6.157, 3.07, 4.899], [6.157, 6.155, 4.89], [6.157, 0.004, 4.899], [6.157, 4.614, 5.98], [6.157, 7.696, 5.981], [3.078, 4.615, 5.988], [3.078, 7.694, 5.988], [3.079, 1.536, 6.004], [6.158, 1.536, 6.016], [1.533, 4.618, 7.064], [4.624, 4.618, 7.064], [1.534, 7.689, 7.064], [4.624, 7.689, 7.064], [1.549, 1.535, 7.103], [4.609, 1.535, 7.103], [1.527, 6.154, 8.152], [4.63, 6.154, 8.152], [1.54, 3.091, 8.18], [4.616, 3.091, 8.181], [1.541, 9.215, 8.183], [4.615, 9.216, 8.183], [3.079, 6.148, 9.217], [3.078, 3.294, 9.237], [3.078, 9.008, 9.241], [6.158, 6.154, 9.246], [6.158, 3.097, 9.266], [6.158, 9.203, 9.268], [0.001, 1.531, 11.19], [3.082, 1.538, 11.241], [0.005, 7.674, 11.252], [0.008, 4.625, 11.242], [3.084, 7.591, 11.306], [3.087, 4.694, 11.303], [1.553, 6.131, 13.234], [4.614, 6.132, 13.234], [4.618, 1.498, 13.56], [1.536, 1.497, 13.558], [3.081, 8.378, 14.113], [3.086, 3.865, 14.097], [-0.002, 8.392, 14.065], [0.001, 3.85, 14.026], [3.087, 1.494, 16.068], [3.086, 6.114, 15.962], [-0.005, 1.483, 16.054], [-0.005, 6.125, 15.935], [4.627, 8.408, 16.806], [4.634, 3.815, 16.756], [1.577, 8.41, 16.742], [1.528, 3.811, 16.688], [4.558, 1.474, 18.634], [4.558, 6.114, 18.563], [1.515, 1.479, 18.595], [1.521, 6.105, 18.518]]}, "structure_relaxed_in_r2scan": {"lattice_angstrom": [[6.157, 0.0, 0.0], [0.0, 9.236, 0.0], [-1.822, 2.313, 33.884]], "species": ["Ag", "Sn", "Sn", "Ag", "Ag", "Ag", "Sn", "Sn", "Ag", "Ag", "Si", "Si", "Si", "Si", "Si", "Si", "C", "C", "C", "C", "C", "C", "Si", "Si", "Si", "Si", "Si", "Si", "C", "C", "C", "C", "C", "C", "Si", "Si", "Si", "Si", "Si", "Si", "C", "C", "C", "C", "C", "C", "Si", "Si", "Si", "Si", "Si", "Si", "C", "C", "C", "C", "C", "C", "Si", "Si", "Si", "Si", "Si", "Si", "C", "C", "C", "C", "C", "C", "Si", "Si", "Si", "Si", "Si", "Si", "C", "C", "C", "C", "C", "C", "Si", "Si", "Si", "Si", "Si", "Si", "C", "C", "C", "C", "C", "C", "Si", "Si", "Si", "Si", "Si", "Si", "C", "C", "C", "C", "C", "C", "Si", "Si", "Si", "Si", "Si", "Si", "C", "C", "C", "C", "C", "C", "Si", "Si", "Si", "Si", "Si", "Si", "Ag", "Sn", "Ag", "Ag", "Ag", "Ag", "Ag", "Ag", "Ag", "Ag", "Ag", "Ag", "Sn", "Sn", "Sn", "Sn", "Ag", "Ag", "Ag", "Ag", "Ag", "Ag", "Ag", "Ag", "Ag", "Ag"], "cartesian_positions_angstrom": [[4.772, 1.534, -14.637], [1.781, 1.561, -14.637], [1.897, 6.144, -14.728], [4.835, 6.181, -14.436], [3.056, 4.644, -12.573], [3.069, 7.732, -12.589], [6.097, 4.583, -12.338], [6.106, 7.775, -12.354], [3.138, 1.571, -12.292], [0.075, 1.55, -12.319], [1.758, 4.614, -10.328], [1.755, 7.719, -10.339], [1.537, 1.55, -10.349], [4.664, 1.554, -10.368], [4.37, 4.604, -10.324], [4.388, 7.73, -10.334], [1.551, 6.169, -9.277], [4.587, 6.169, -9.28], [1.553, 3.085, -9.252], [1.554, 0.008, -9.26], [4.605, 3.079, -9.253], [4.608, 0.018, -9.263], [6.15, 6.165, -8.211], [-0.0, 3.096, -8.19], [0.001, 9.231, -8.194], [3.072, 6.165, -8.146], [3.078, 3.07, -8.152], [3.08, 0.021, -8.157], [-0.002, 7.694, -7.095], [-0.002, 4.634, -7.095], [-0.001, 1.544, -7.097], [3.078, 4.621, -7.069], [3.079, 7.708, -7.07], [3.076, 1.543, -7.058], [4.622, 4.624, -5.99], [4.622, 7.698, -5.991], [1.534, 7.699, -5.991], [1.533, 4.624, -5.991], [4.624, 1.542, -5.99], [1.531, 1.542, -5.989], [1.535, 3.082, -4.9], [1.538, 6.16, -4.899], [1.535, 0.002, -4.899], [4.621, 3.082, -4.9], [4.62, 6.16, -4.898], [4.621, 0.001, -4.899], [3.079, 0.0, -3.81], [3.079, 3.079, -3.81], [3.079, 6.157, -3.81], [6.157, 0.0, -3.81], [6.157, 3.079, -3.81], [6.157, 6.157, -3.81], [3.079, 1.539, -2.721], [3.079, 4.618, -2.721], [3.079, 7.696, -2.721], [6.157, 1.539, -2.721], [6.157, 4.618, -2.721], [6.157, 7.696, -2.721], [4.618, 7.696, -1.633], [4.618, 1.539, -1.633], [4.618, 4.618, -1.633], [1.539, 7.696, -1.633], [1.539, 1.539, -1.633], [1.539, 4.618, -1.633], [4.618, 0.0, -0.544], [4.618, 3.079, -0.544], [4.618, 6.157, -0.544], [1.539, 0.0, -0.544], [1.539, 3.079, -0.544], [1.539, 6.157, -0.544], [0.0, 6.157, 0.544], [0.0, 0.0, 0.544], [0.0, 3.079, 0.544], [3.079, 6.157, 0.544], [3.079, 0.0, 0.544], [3.079, 3.079, 0.544], [0.0, 7.696, 1.633], [0.0, 1.539, 1.633], [0.0, 4.618, 1.633], [3.079, 7.696, 1.633], [3.079, 1.539, 1.633], [3.079, 4.618, 1.633], [1.539, 4.618, 2.721], [1.539, 7.696, 2.721], [1.539, 1.539, 2.721], [4.618, 4.618, 2.721], [4.618, 7.696, 2.721], [4.618, 1.539, 2.721], [1.539, 6.157, 3.81], [1.539, 0.0, 3.81], [1.539, 3.079, 3.81], [4.618, 6.157, 3.81], [4.618, 0.0, 3.81], [4.618, 3.079, 3.81], [3.079, 3.074, 4.902], [3.079, 6.153, 4.897], [3.079, -0.003, 4.902], [6.158, 3.07, 4.903], [6.157, 6.154, 4.894], [6.157, 0.0, 4.903], [6.158, 4.613, 5.98], [6.157, 7.691, 5.982], [3.08, 4.614, 5.986], [3.079, 7.689, 5.986], [3.081, 1.534, 5.996], [6.159, 1.534, 6.009], [1.535, 4.61, 7.07], [4.627, 4.609, 7.071], [1.535, 7.688, 7.071], [4.622, 7.688, 7.072], [1.551, 1.531, 7.101], [4.611, 1.531, 7.102], [1.53, 6.147, 8.152], [4.626, 6.146, 8.153], [1.544, 3.084, 8.177], [4.626, 3.082, 8.178], [1.542, 9.211, 8.176], [4.617, 9.211, 8.177], [3.078, 6.132, 9.215], [3.085, 3.218, 9.248], [3.079, 9.09, 9.255], [6.156, 6.16, 9.266], [6.166, 3.062, 9.296], [6.159, 9.209, 9.289], [0.003, 1.505, 11.215], [3.106, 1.53, 11.31], [0.02, 7.655, 11.258], [0.006, 4.616, 11.254], [3.086, 7.585, 11.275], [3.084, 4.682, 11.291], [1.568, 6.144, 13.232], [4.619, 6.135, 13.235], [4.64, 1.535, 13.593], [1.528, 1.538, 13.602], [3.112, 8.379, 14.114], [3.093, 3.907, 14.137], [-0.006, 8.392, 14.037], [-0.017, 3.899, 14.08], [3.085, 1.543, 16.083], [3.082, 6.129, 16.035], [-0.036, 1.527, 16.046], [-0.028, 6.154, 15.947], [4.615, 8.442, 16.79], [4.624, 3.858, 16.818], [1.589, 8.446, 16.663], [1.51, 3.844, 16.693], [4.554, 1.541, 18.657], [4.51, 6.168, 18.686], [1.481, 1.55, 18.521], [1.5, 6.148, 18.54]]}}, {"contact_face": "(010)", "contact_strains_percent": [1.5, -6.6], "area_angstrom2": 47.4, "formula": "C50Ag24Si55Sn10", "electron_barrier_eV": 0.13, "hole_barrier_eV": 2.1, "interface_energy_J_per_m2": 1.93, "k_mesh": [4, 4, 1], "largest_force_eV_per_angstrom": 0.086, "relaxation_settled": true, "thickest_mixed_layer_angstrom": 0.0, "contact_atoms": 34, "contact_atoms_over_3.6_angstrom_from_the_semiconductors": 24, "structure_from_the_learned_potential": {"lattice_angstrom": [[3.079, 6.157, 0.0], [-6.157, 3.079, 0.0], [-0.856, 2.876, 38.16]], "species": ["Sn", "Sn", "Ag", "Ag", "Ag", "Ag", "Ag", "Ag", "Ag", "Sn", "Sn", "Si", "Si", "Si", "Si", "Si", "C", "C", "C", "C", "C", "Si", "Si", "Si", "Si", "Si", "C", "C", "C", "C", "C", "Si", "Si", "Si", "Si", "Si", "C", "C", "C", "C", "C", "Si", "Si", "Si", "Si", "Si", "C", "C", "C", "C", "C", "Si", "Si", "Si", "Si", "Si", "C", "C", "C", "C", "C", "Si", "Si", "Si", "Si", "Si", "C", "C", "C", "C", "C", "Si", "Si", "Si", "Si", "Si", "C", "C", "C", "C", "C", "Si", "Si", "Si", "Si", "Si", "C", "C", "C", "C", "C", "Si", "Si", "Si", "Si", "Si", "C", "C", "C", "C", "C", "Si", "Si", "Si", "Si", "Si", "C", "C", "C", "C", "C", "Si", "Si", "Si", "Si", "Si", "Sn", "Sn", "Ag", "Ag", "Ag", "Ag", "Ag", "Ag", "Sn", "Ag", "Sn", "Ag", "Ag", "Ag", "Ag", "Sn", "Sn", "Ag", "Ag", "Ag", "Ag", "Ag", "Ag"], "cartesian_positions_angstrom": [[-2.93, 1.963, -15.577], [-4.12, 6.516, -15.068], [-1.368, 5.632, -15.224], [-5.02, 3.49, -14.53], [-0.749, 2.983, -14.318], [1.443, 6.094, -14.141], [-2.944, 4.734, -12.903], [-3.204, 1.757, -12.533], [-2.948, 7.649, -12.461], [-0.082, 4.672, -12.264], [0.089, 1.503, -12.196], [-1.798, 1.54, -10.352], [1.758, 4.612, -10.35], [-1.504, 7.703, -10.342], [-1.855, 4.63, -10.301], [-4.286, 4.628, -10.294], [1.531, 6.155, -9.288], [-1.564, 3.069, -9.274], [-4.593, 6.174, -9.262], [-4.607, 3.089, -9.256], [-1.55, 6.162, -9.25], [-0.002, 3.081, -8.207], [0.001, 0.026, -8.186], [-0.004, 6.136, -8.177], [-3.083, 3.07, -8.14], [-3.071, 6.179, -8.136], [-0.001, 1.554, -7.1], [-0.001, 4.607, -7.095], [0.002, 7.68, -7.082], [-3.08, 7.724, -7.082], [-3.078, 4.622, -7.073], [-1.536, 1.539, -5.99], [1.537, 4.622, -5.989], [-4.622, 4.624, -5.988], [-1.535, 4.616, -5.986], [-1.539, 7.7, -5.984], [-4.618, 3.083, -4.904], [1.538, 3.083, -4.904], [1.539, 6.159, -4.904], [-1.539, 3.077, -4.903], [-1.539, 6.157, -4.904], [0.0, 6.157, -3.81], [-3.079, 3.079, -3.81], [-3.079, 6.157, -3.81], [0.0, 0.0, -3.81], [0.0, 3.079, -3.81], [-3.079, 1.539, -2.721], [-3.079, 4.618, -2.721], [-3.079, 7.696, -2.721], [0.0, 1.539, -2.721], [0.0, 4.618, -2.721], [1.539, 4.618, -1.633], [-1.539, 1.539, -1.633], [-1.539, 4.618, -1.633], [-1.539, 7.696, -1.633], [-4.618, 4.618, -1.633], [1.539, 6.157, -0.544], [-1.539, 3.079, -0.544], [-1.539, 6.157, -0.544], [-4.618, 3.079, -0.544], [1.539, 3.079, -0.544], [-3.079, 6.157, 0.544], [0.0, 0.0, 0.544], [0.0, 3.079, 0.544], [0.0, 6.157, 0.544], [-3.079, 3.079, 0.544], [-3.079, 7.696, 1.633], [0.0, 1.539, 1.633], [0.0, 4.618, 1.633], [-3.079, 1.539, 1.633], [-3.079, 4.618, 1.633], [-1.539, 4.618, 2.721], [-1.539, 7.696, 2.721], [-4.618, 4.618, 2.721], [1.539, 4.618, 2.721], [-1.539, 1.539, 2.721], [-1.539, 6.157, 3.81], [-4.618, 3.079, 3.81], [1.539, 3.079, 3.81], [1.539, 6.157, 3.81], [-1.539, 3.079, 3.81], [0.001, 3.077, 4.897], [0.0, 6.156, 4.898], [-3.078, 3.078, 4.896], [-3.078, 6.156, 4.898], [-0.0, -0.001, 4.897], [-0.001, 1.537, 5.991], [-0.0, 4.616, 5.99], [-3.076, 1.54, 5.991], [-3.074, 7.695, 5.992], [-3.082, 4.615, 5.992], [1.541, 4.614, 7.073], [-1.541, 4.609, 7.074], [-1.533, 7.697, 7.078], [-1.538, 1.537, 7.078], [-4.621, 4.61, 7.079], [-1.533, 6.151, 8.161], [1.518, 3.072, 8.169], [1.561, 6.154, 8.172], [-1.554, 3.074, 8.182], [-4.607, 3.076, 8.189], [-3.088, 6.154, 9.221], [0.02, 6.147, 9.234], [-0.027, 3.075, 9.265], [-6.137, 3.07, 9.276], [-3.078, 3.075, 9.296], [-3.078, 7.672, 10.331], [-0.008, 4.618, 10.345], [0.014, 7.672, 10.358], [-3.083, 4.636, 10.361], [-0.005, 1.538, 10.379], [-1.544, 7.372, 11.389], [-1.535, 4.96, 11.403], [1.541, 4.503, 11.415], [-4.614, 4.888, 11.428], [-1.543, 1.371, 11.453], [-4.657, 2.982, 13.294], [-1.482, 3.204, 13.383], [1.528, 5.973, 13.444], [-4.426, 6.23, 13.637], [-1.311, 5.96, 14.243], [-0.068, 1.507, 15.199], [-3.148, 2.305, 15.424], [-2.893, 7.851, 15.608], [-3.675, 5.086, 16.27], [-0.958, 3.901, 16.502], [0.886, 6.104, 16.405], [-0.027, 1.609, 18.05], [-1.616, 6.383, 17.901], [1.69, 4.032, 18.11], [-2.896, 2.492, 18.158], [-0.834, 3.91, 19.661], [-2.344, 8.568, 19.596], [-3.681, 4.848, 19.582], [0.94, 6.348, 19.61], [1.697, 4.136, 21.183], [-2.907, 2.425, 21.193], [-0.155, 1.628, 21.26], [-1.59, 6.261, 21.08]]}, "structure_relaxed_in_r2scan": {"lattice_angstrom": [[3.079, 6.157, 0.0], [-6.157, 3.079, 0.0], [-0.97, 3.007, 38.145]], "species": ["Sn", "Sn", "Ag", "Ag", "Ag", "Ag", "Ag", "Ag", "Ag", "Sn", "Sn", "Si", "Si", "Si", "Si", "Si", "C", "C", "C", "C", "C", "Si", "Si", "Si", "Si", "Si", "C", "C", "C", "C", "C", "Si", "Si", "Si", "Si", "Si", "C", "C", "C", "C", "C", "Si", "Si", "Si", "Si", "Si", "C", "C", "C", "C", "C", "Si", "Si", "Si", "Si", "Si", "C", "C", "C", "C", "C", "Si", "Si", "Si", "Si", "Si", "C", "C", "C", "C", "C", "Si", "Si", "Si", "Si", "Si", "C", "C", "C", "C", "C", "Si", "Si", "Si", "Si", "Si", "C", "C", "C", "C", "C", "Si", "Si", "Si", "Si", "Si", "C", "C", "C", "C", "C", "Si", "Si", "Si", "Si", "Si", "C", "C", "C", "C", "C", "Si", "Si", "Si", "Si", "Si", "Sn", "Sn", "Ag", "Ag", "Ag", "Ag", "Ag", "Ag", "Sn", "Ag", "Sn", "Ag", "Ag", "Ag", "Ag", "Sn", "Sn", "Ag", "Ag", "Ag", "Ag", "Ag", "Ag"], "cartesian_positions_angstrom": [[-2.928, 1.918, -15.502], [-4.131, 6.505, -15.11], [-1.37, 5.553, -15.405], [-5.06, 3.451, -14.576], [-0.768, 3.01, -14.287], [1.441, 6.053, -14.145], [-2.959, 4.729, -13.02], [-3.18, 1.726, -12.524], [-2.944, 7.71, -12.414], [-0.135, 4.745, -12.287], [0.11, 1.51, -12.222], [-1.749, 1.54, -10.338], [1.672, 4.594, -10.36], [-1.472, 7.712, -10.35], [-1.853, 4.637, -10.292], [-4.278, 4.634, -10.284], [1.532, 6.145, -9.281], [-1.562, 3.072, -9.255], [-4.594, 6.172, -9.238], [-4.604, 3.083, -9.248], [-1.55, 6.179, -9.237], [-0.003, 3.08, -8.196], [0.001, 0.023, -8.189], [-0.004, 6.134, -8.176], [-3.08, 3.067, -8.137], [-3.071, 6.188, -8.132], [-0.001, 1.548, -7.089], [-0.003, 4.608, -7.082], [0.001, 7.679, -7.072], [-3.08, 7.726, -7.069], [-3.076, 4.624, -7.066], [-1.537, 1.538, -5.99], [1.536, 4.624, -5.989], [-4.62, 4.623, -5.99], [-1.537, 4.616, -5.985], [-1.539, 7.7, -5.984], [-4.617, 3.083, -4.897], [1.539, 3.082, -4.899], [1.539, 6.159, -4.896], [-1.539, 3.076, -4.897], [-1.54, 6.158, -4.897], [0.0, 6.157, -3.81], [-3.079, 3.079, -3.81], [-3.079, 6.157, -3.81], [0.0, 0.0, -3.81], [0.0, 3.079, -3.81], [-3.079, 1.539, -2.721], [-3.079, 4.618, -2.721], [-3.079, 7.696, -2.721], [0.0, 1.539, -2.721], [0.0, 4.618, -2.721], [1.539, 4.618, -1.633], [-1.539, 1.539, -1.633], [-1.539, 4.618, -1.633], [-1.539, 7.696, -1.633], [-4.618, 4.618, -1.633], [1.539, 6.157, -0.544], [-1.539, 3.079, -0.544], [-1.539, 6.157, -0.544], [-4.618, 3.079, -0.544], [1.539, 3.079, -0.544], [-3.079, 6.157, 0.544], [0.0, 0.0, 0.544], [0.0, 3.079, 0.544], [0.0, 6.157, 0.544], [-3.079, 3.079, 0.544], [-3.079, 7.696, 1.633], [0.0, 1.539, 1.633], [0.0, 4.618, 1.633], [-3.079, 1.539, 1.633], [-3.079, 4.618, 1.633], [-1.539, 4.618, 2.721], [-1.539, 7.696, 2.721], [-4.618, 4.618, 2.721], [1.539, 4.618, 2.721], [-1.539, 1.539, 2.721], [-1.539, 6.157, 3.81], [-4.618, 3.079, 3.81], [1.539, 3.079, 3.81], [1.539, 6.157, 3.81], [-1.539, 3.079, 3.81], [0.001, 3.077, 4.899], [-0.0, 6.156, 4.9], [-3.078, 3.078, 4.9], [-3.078, 6.156, 4.901], [-0.001, -0.001, 4.9], [-0.0, 1.537, 5.986], [0.001, 4.616, 5.986], [-3.075, 1.539, 5.987], [-3.074, 7.694, 5.988], [-3.081, 4.616, 5.988], [1.541, 4.614, 7.075], [-1.54, 4.612, 7.075], [-1.533, 7.697, 7.079], [-1.536, 1.538, 7.079], [-4.622, 4.611, 7.08], [-1.53, 6.152, 8.153], [1.518, 3.072, 8.16], [1.563, 6.154, 8.161], [-1.551, 3.077, 8.172], [-4.609, 3.076, 8.179], [-3.089, 6.154, 9.216], [0.026, 6.148, 9.232], [-0.027, 3.077, 9.267], [-6.137, 3.07, 9.276], [-3.078, 3.077, 9.288], [-3.082, 7.672, 10.319], [0.002, 4.62, 10.338], [0.016, 7.672, 10.335], [-3.08, 4.64, 10.342], [-0.002, 1.536, 10.371], [-1.539, 7.38, 11.383], [-1.532, 4.947, 11.401], [1.543, 4.493, 11.416], [-4.606, 4.859, 11.425], [-1.547, 1.427, 11.445], [-4.668, 2.972, 13.322], [-1.496, 3.207, 13.438], [1.533, 5.998, 13.415], [-4.467, 6.233, 13.627], [-1.279, 5.946, 14.395], [-0.072, 1.502, 15.218], [-3.171, 2.315, 15.468], [-2.964, 7.848, 15.583], [-3.666, 5.118, 16.277], [-0.952, 3.899, 16.57], [0.891, 6.139, 16.457], [0.024, 1.552, 18.055], [-1.631, 6.435, 17.845], [1.692, 4.037, 18.102], [-2.916, 2.51, 18.186], [-0.816, 3.873, 19.585], [-2.331, 8.498, 19.656], [-3.664, 4.878, 19.618], [0.927, 6.363, 19.601], [1.657, 4.165, 21.184], [-2.883, 2.478, 21.202], [-0.156, 1.637, 21.22], [-1.536, 6.182, 21.108]]}}], "notes_on_the_results": {"notes": ["the search could add or remove atoms at the chemical potentials given, as if from a reservoir, and the interface energy includes what that gained; had the two crystals been their only source, with pure elements left over, the same cells would give 2.15 J/m², or less if those elements reacted in turn"]}, "run_times": ["structure search with the learned potential PET-MAD, 2 runs (139 to 150 atoms): 824 to 855 s each on 16 vCPUs (AMD EPYC).", "r²SCAN relaxation in our DFT code, 2 runs (139 to 150 atoms): 69 to 78 s each on 16 vCPUs (AMD EPYC).", "r²SCAN single point in our DFT code (150 atoms): 403 s on 16 vCPUs (AMD EPYC).", "r²SCAN single point in our DFT code (139 atoms): 161 s on 16 vCPUs (Intel Xeon)."]}